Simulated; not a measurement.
{"material": "amorphous Sb₃₁Te₆₉", "family": "infrared chalcogenide glasses", "design": {"base": "Te", "second": "Sb", "second_percent": 31, "third": null, "third_percent": 0, "fourth": null, "fourth_percent": 0}, "nominal_atomic_percent": {"Sb": 31.0, "Te": 69.0}, "method": "One cell of this glass, which learned potentials quenched from the melt and DFT then relaxed. One cell's values scatter about the glass's. The melts were cooled under a load, which was chosen to bring six trial glasses near their measured densities. So fast a quench leaves more disorder than a real glass has, and the composition may really crystallise or unmix. The cells were relaxed in r²SCAN+rVV10 at one k-point, without spin, first by VASP and then more tightly by our DFT code, which moved this cell's atoms by up to 0.07 Å. The density, the neighbours, the spectrum and HSE06's levels are our DFT code's, of the cells as it left them. The moduli, the formation energy and any dielectric constant are VASP's, of the cells as VASP had left them. A cell counts as relaxed if no force is over 0.15 eV/Å. A learned potential proposes how the ions follow a strain or a field, and directions in which it slides are pinned. That can leave one cell's modulus a fifth too high. The moduli are Voigt's averages, an upper bound. Neighbours are counted within 0.4 Å of the sum of their covalent radii but not across four-membered rings, and their means are over the atoms. The mean bond length averages each kind of bond's median. The formation energy is from the elements' crystals and molecules, whose runs had their own cutoff and k-meshes, with no correction. The electrons' responses are plain r²SCAN's. The spectrum is our DFT code's, of independent electrons on a 2×2×2 mesh, with the empty bands raised by HSE06's shift. Tauc's line is fitted where α is 100,000 to 400,000 per cm. The index is at 1550 nm, from that spectrum alone. The index leaves out the defects' absorption, below the Tauc gap or under 0.25 eV in r²SCAN. From that cut up to the foot of the range of Tauc's fit, or to 0.2 eV above the cut if that is higher, ε₂ is capped by a curve of Tauc's form, (1 − cut/E)², which is scaled to meet the spectrum there, so that ε₂ falls to zero with no step. That shape is a choice. The cut, and the share of ε₂ that the cap keeps, are the whole glass's. A nearly gapless cell's index can be a fifth from the others'. The gap between a cell's HSE06 levels is left out where its gap at Γ in r²SCAN+rVV10 is under 0.25 eV, as such a cell may have a lower state with spin.", "check_against_measurements": {"summary": "Against measurements on chalcogenide films and glasses, this method's mean error, and its root-mean-square error in a change, were: density 3% low and 4% (32 cases, and 1 with no value); Young's modulus 14% low and 20% (32 cases); index 7% high and 11% (18 cases); dielectric constant κ 4% high and 24% (8 cases, and 2 with no value); Tauc gap 22% low and 29% (27 cases). Over amorphous materials of all sorts, they were 1% high and 2% for 50 bond lengths, and 1% high and 13% for 53 coordination numbers. Between like materials the Tauc gap did no better than predicting no change. There were too few cases to judge dielectric constant κ. No formation energy or thermal conductivity was compared. The check didn't have the cap on the spectrum, or our DFT code's relaxation, spectra and levels, so the errors with those are untested.", "properties": {"density": {"bar": "met", "least_change_taken_as_resolved": "10%"}, "Young's modulus": {"bar": "missed, with an error in a change of 20%, against a bar of 13% and 44% for predicting no change", "least_change_taken_as_resolved": "22%"}, "refractive index": {"bar": "missed, with an error in a change of 11%, against a bar of 3.5% and 22% for predicting no change", "least_change_taken_as_resolved": "13%"}, "mean bond length": {"bar": "missed, with an error in a change of 2.7% among films, against a bar of 2% and 22% for predicting no change", "least_change_taken_as_resolved": "4%"}, "mean coordination number": {"bar": "missed, with an error in a change of 13% (15% among films), against a bar of 10% and 69% for predicting no change", "least_change_taken_as_resolved": "17%"}}, "failed": {"Tauc gap, between like materials": "an error in a change of 29%, against a bar of 9% and 24% for predicting no change"}}, "atoms_in_the_cell": {"Sb": 30, "Te": 67}, "density_g_per_cm3": 5.968, "youngs_modulus_gpa": null, "mean_coordination": 2.66, "mean_bond_length_angstrom": 2.909, "formation_energy_ev_per_atom": 0.02, "refractive_index": 5.448, "tauc_gap_ev": 0.521, "bulk_modulus_gpa": null, "shear_modulus_gpa": null, "hse06_gap_between_levels_at_gamma_ev": null, "failures": ["It gave no response to a field. As VASP had left it, its gap in r²SCAN is under 0.25 eV, which is too narrow for a finite field."], "structure_from_the_learned_potential": {"cubic_cell_side_angstrom": 14.845, "positions_angstrom": {"Sb": [[2.484, 10.944, 13.904], [0.737, 4.864, 2.957], [11.98, 3.72, 0.715], [1.376, 11.418, 6.932], [14.693, 9.36, 4.067], [8.333, 4.182, 11.512], [8.594, 14.169, 5.473], [14.005, 13.902, 4.102], [1.864, 14.745, 12.697], [3.798, 6.906, 5.708], [9.682, 9.993, 9.532], [13.828, 9.285, 10.966], [7.172, 4.066, 2.525], [7.624, 6.491, 7.83], [2.131, 3.652, 11.106], [13.257, 2.713, 13.15], [0.289, 2.664, 5.759], [4.001, 13.594, 4.85], [11.086, 2.006, 4.088], [5.472, 1.009, 10.522], [5.837, 8.805, 11.187], [11.489, 6.159, 9.643], [3.294, 7.199, 0.259], [7.659, 7.438, 3.786], [13.357, 14.019, 0.239], [11.109, 7.977, 1.69], [10.915, 10.78, 3.906], [7.461, 12.683, 12.89], [6.221, 10.304, 7.055], [9.478, 2.799, 8.025]], "Te": [[0.661, 11.887, 9.646], [0.469, 1.257, 10.671], [9.717, 4.91, 14.198], [8.837, 8.877, 6.646], [14.495, 5.488, 5.533], [10.275, 8.403, 13.425], [8.205, 2.498, 0.353], [2.251, 7.283, 3.0], [10.988, 3.256, 10.502], [1.008, 8.537, 6.561], [4.506, 2.726, 2.053], [13.583, 6.046, 1.123], [5.954, 4.797, 13.31], [4.28, 13.311, 11.191], [6.971, 11.152, 9.899], [5.164, 13.818, 14.033], [6.414, 6.551, 1.28], [3.866, 2.12, 12.813], [12.466, 7.021, 12.413], [9.333, 14.402, 9.763], [3.985, 12.349, 7.583], [6.743, 14.347, 8.013], [8.574, 7.053, 10.623], [12.409, 8.844, 8.564], [14.291, 5.29, 9.526], [12.454, 10.732, 1.54], [4.859, 8.054, 8.331], [8.829, 13.09, 0.484], [10.551, 14.225, 3.181], [1.172, 14.48, 5.967], [8.74, 9.658, 2.165], [6.834, 9.865, 13.769], [0.375, 1.411, 14.796], [2.927, 14.795, 2.005], [5.047, 9.178, 4.546], [0.865, 8.757, 14.515], [5.186, 1.289, 6.408], [14.384, 12.577, 12.881], [4.735, 10.146, 0.783], [6.19, 5.267, 5.388], [2.766, 11.014, 3.636], [11.937, 0.383, 6.267], [13.788, 2.065, 3.002], [11.224, 0.623, 13.869], [6.879, 3.611, 8.948], [0.529, 4.969, 13.048], [2.394, 4.372, 0.23], [3.153, 9.989, 11.276], [6.729, 12.39, 4.311], [11.954, 13.889, 11.147], [12.023, 8.135, 4.541], [4.059, 6.29, 12.009], [6.903, 14.82, 1.492], [1.116, 7.546, 10.183], [3.058, 1.123, 8.382], [8.024, 0.972, 12.007], [2.258, 3.697, 7.644], [13.123, 2.364, 7.806], [1.025, 12.711, 2.054], [10.789, 11.007, 12.235], [9.778, 5.564, 3.198], [12.876, 12.64, 8.747], [7.938, 2.035, 4.962], [13.387, 11.483, 5.569], [3.253, 3.327, 4.496], [10.043, 12.211, 7.74], [10.242, 5.327, 6.95]]}}, "structure_relaxed_by_dft": {"cubic_cell_side_angstrom": 15.03, "positions_angstrom": {"Sb": [[2.578, 11.017, 14.037], [0.462, 4.74, 2.965], [12.086, 3.749, 0.701], [1.523, 11.718, 6.872], [14.974, 9.424, 4.073], [8.649, 4.582, 11.995], [8.647, 14.282, 5.46], [14.232, 13.958, 4.207], [1.797, 14.949, 12.732], [3.478, 7.257, 5.903], [9.807, 10.087, 9.624], [14.114, 9.368, 10.975], [7.358, 4.109, 2.686], [7.718, 6.41, 7.847], [2.163, 3.673, 11.279], [13.399, 2.824, 13.299], [0.213, 2.825, 5.997], [4.121, 13.804, 4.733], [11.265, 1.917, 4.142], [5.563, 1.047, 10.571], [5.949, 8.814, 11.417], [11.71, 6.221, 9.764], [3.279, 7.268, 0.432], [7.773, 7.618, 3.992], [13.37, 14.452, 0.304], [11.36, 8.163, 1.68], [11.187, 10.884, 3.969], [7.516, 12.822, 13.003], [6.299, 10.416, 7.206], [9.416, 2.787, 8.376]], "Te": [[0.771, 11.96, 9.597], [0.471, 1.399, 10.719], [9.985, 5.355, 14.477], [8.896, 8.824, 6.367], [13.95, 5.253, 5.318], [10.614, 8.579, 13.518], [8.291, 2.622, 0.369], [2.001, 7.166, 3.208], [11.01, 3.348, 10.806], [1.005, 8.657, 6.688], [4.773, 2.643, 2.235], [13.737, 6.055, 1.143], [5.98, 4.802, 13.858], [4.287, 13.515, 11.078], [7.121, 11.177, 9.989], [4.921, 13.597, 13.801], [6.541, 6.418, 1.104], [3.858, 2.05, 12.949], [12.769, 7.114, 12.454], [9.38, 14.354, 9.873], [4.219, 12.672, 7.64], [6.835, 14.472, 8.22], [8.82, 7.139, 10.695], [12.645, 8.853, 8.635], [14.556, 5.283, 9.857], [12.88, 10.833, 1.692], [4.917, 8.251, 8.44], [8.745, 13.323, 0.458], [10.573, 14.36, 3.266], [1.241, 14.606, 5.992], [9.098, 9.89, 2.216], [6.848, 9.869, 14.006], [0.361, 1.443, 14.838], [2.946, 14.934, 2.078], [4.895, 9.374, 4.647], [0.948, 8.822, 14.74], [5.244, 1.335, 6.313], [14.242, 13.015, 12.916], [4.741, 10.357, 0.792], [6.294, 5.473, 5.436], [2.844, 11.115, 3.557], [12.097, 0.473, 6.449], [13.765, 1.829, 2.792], [11.319, 0.79, 13.98], [6.929, 3.804, 9.236], [0.649, 4.972, 13.322], [2.464, 4.469, 0.344], [3.334, 10.047, 11.456], [6.779, 12.66, 4.097], [12.331, 14.292, 11.195], [12.315, 8.184, 4.52], [4.188, 6.53, 12.605], [7.015, 0.267, 1.366], [1.177, 7.546, 10.405], [3.162, 1.313, 8.392], [7.961, 0.714, 12.138], [2.295, 3.861, 7.66], [13.272, 2.424, 8.016], [0.941, 12.952, 2.016], [10.853, 11.025, 12.153], [9.885, 5.838, 3.299], [13.091, 12.73, 8.907], [8.006, 2.025, 5.147], [13.721, 11.53, 5.79], [3.47, 3.207, 4.595], [10.243, 12.319, 7.864], [10.272, 5.189, 7.086]]}}, "structure_as_vasp_had_left_it": {"cubic_cell_side_angstrom": 15.03, "positions_angstrom": {"Sb": [[2.551, 11.035, 14.029], [0.479, 4.758, 2.946], [12.094, 3.733, 0.699], [1.505, 11.675, 6.893], [14.968, 9.43, 4.058], [8.638, 4.558, 11.947], [8.659, 14.288, 5.484], [14.227, 13.984, 4.236], [1.805, 14.936, 12.729], [3.507, 7.245, 5.88], [9.845, 10.073, 9.624], [14.122, 9.372, 10.996], [7.34, 4.102, 2.687], [7.709, 6.412, 7.829], [2.165, 3.678, 11.271], [13.404, 2.818, 13.286], [0.251, 2.845, 5.977], [4.088, 13.817, 4.769], [11.273, 1.953, 4.148], [5.56, 1.055, 10.589], [5.96, 8.807, 11.408], [11.709, 6.203, 9.735], [3.282, 7.276, 0.403], [7.757, 7.646, 3.965], [13.394, 14.438, 0.306], [11.36, 8.155, 1.673], [11.186, 10.895, 3.96], [7.511, 12.79, 13.033], [6.309, 10.423, 7.216], [9.395, 2.762, 8.329]], "Te": [[0.735, 11.907, 9.624], [0.474, 1.384, 10.709], [9.968, 5.299, 14.46], [8.892, 8.828, 6.364], [13.961, 5.274, 5.302], [10.609, 8.515, 13.521], [8.27, 2.606, 0.366], [2.024, 7.191, 3.185], [11.008, 3.337, 10.772], [1.008, 8.648, 6.683], [4.761, 2.623, 2.233], [13.732, 6.066, 1.122], [5.988, 4.798, 13.836], [4.305, 13.504, 11.103], [7.146, 11.175, 9.997], [4.928, 13.612, 13.841], [6.514, 6.415, 1.1], [3.869, 2.053, 12.954], [12.764, 7.055, 12.425], [9.375, 14.364, 9.903], [4.208, 12.662, 7.678], [6.805, 14.474, 8.205], [8.835, 7.141, 10.663], [12.662, 8.859, 8.638], [14.583, 5.298, 9.867], [12.895, 10.83, 1.685], [4.933, 8.232, 8.442], [8.755, 13.319, 0.483], [10.588, 14.383, 3.279], [1.237, 14.61, 6.036], [9.093, 9.902, 2.213], [6.832, 9.862, 14.021], [0.372, 1.444, 14.835], [2.939, 14.951, 2.114], [4.904, 9.401, 4.652], [0.927, 8.834, 14.72], [5.233, 1.33, 6.32], [14.274, 13.005, 12.922], [4.704, 10.351, 0.804], [6.267, 5.487, 5.414], [2.821, 11.115, 3.563], [12.104, 0.527, 6.476], [13.798, 1.84, 2.815], [11.323, 0.786, 13.998], [6.912, 3.798, 9.214], [0.647, 4.974, 13.318], [2.475, 4.465, 0.336], [3.34, 10.052, 11.442], [6.772, 12.671, 4.131], [12.281, 14.269, 11.221], [12.305, 8.189, 4.524], [4.185, 6.509, 12.566], [7.0, 0.246, 1.395], [1.216, 7.577, 10.418], [3.166, 1.351, 8.407], [7.971, 0.715, 12.151], [2.331, 3.91, 7.649], [13.312, 2.487, 8.02], [0.929, 12.957, 2.035], [10.871, 10.988, 12.179], [9.867, 5.847, 3.275], [13.058, 12.754, 8.894], [8.028, 2.04, 5.163], [13.72, 11.53, 5.799], [3.454, 3.228, 4.597], [10.253, 12.325, 7.856], [10.262, 5.172, 7.049]]}}, "notes_on_the_results": {"why_null": "Values of hse06_gap_between_levels_at_gamma_ev that aren't known to be sound are left out. Values of youngs_modulus_gpa, bulk_modulus_gpa and shear_modulus_gpa that aren't known to be sound are left out."}, "run_times": ["melt and quench on a learned NEP in LAMMPS, and an anneal on PET-MAD-S 1.6, 6 runs (97 to 103 atoms): 768 to 1,557 s each on 4 vCPUs (AMD EPYC).", "r²SCAN+rVV10 relaxation in our DFT code, 6 runs (97 to 103 atoms): 64 to 198 s each on 8 vCPUs (AMD EPYC).", "r²SCAN optical spectrum and HSE06 levels in our DFT code, 6 runs (97 to 103 atoms): 133 to 308 s each on 16 vCPUs (AMD EPYC, Intel Xeon)."]}